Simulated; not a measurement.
{"material": "Ce(111) on LiF(001) (rock salt structure)", "family": "metal films on oxides and halides", "design": {"metal": "Ce(111)", "substrate": "LiF(001)"}, "interface": "Ce(111) on LiF(001) (rock salt structure)", "metal_structure": "fcc", "model": "A clean film on a clean face, at 0 K. It is strained to a common cell with at least six of its atoms to a layer, and never to a smaller one or a multiple of that, even where the two lattices match, so it usually meets the face at many different sites. The work of adhesion is the work to part them, or twice the metal's surface energy if that is less. The contact angle follows from it by the Young–Dupré equation.", "method": "r²SCAN+rVV10 with PAW at 450 eV, in the DFT code. The learned potential PET-MAD searched for the face's reconstruction and the film's placing, and DFT relaxed the lowest that it found, with the ceramic's lower half held and the film's outer layers rigid. There is no dipole correction. Each material's crystal and surface energy, and an insulator's band edges, were calculated once beforehand, and aren't among this design's timed runs.", "check_against_measurements": {"summary": "The work of adhesion was compared with published wetting, mostly read at second hand (Harding 1970, Ogino 1973, Li 1992, Gladkikh 2015, and others). Nearly all is of liquid drops, whose works were divided by 0.78, the median ratio of the liquids' measured tensions to the calculated surface energies. On 46 pairs, changes were 0.73 J/m² off, against 0.84 for predicting none, but changes of substrate alone were no better than predicting none, and Fe, Co and Ni on silica came out about 1 J/m² too low. So the least change is supported only for a change of metal. A single contact angle, fitted to all pairs, does better, at 0.60. Pairs that reacted in the laboratory were left out, though some are allowed here, such as Ti on MgO. The angle was not scored, and the height and the barrier are unchecked. Three pairs that were found later, on Y₂O₃ and BaTiO₃, were missed by 0.4 to 0.6 J/m², and leave those figures nearly as they are. Only 16 of the listed crystals were compared, so the rest are unchecked, as are films of Sb, Bi and compounds.", "properties": {"work of adhesion": {"bar": "missed, with an error in a change of 0.73 J/m² where at most 0.45 was allowed, and 73% of signs right where 80% were needed", "least_change_taken_as_resolved": "0.8 J/m²"}}, "failed": {"a work of adhesion's change between two substrates": "an error in a change of 0.68 J/m², against a bar of 0.45 and 0.60 for predicting no change"}}, "work_of_adhesion_J_per_m2": 0.44, "work_to_part_J_per_m2": 0.44, "work_to_part_before_sides_relax_J_per_m2": 0.48, "work_to_part_by_PET_MAD_J_per_m2": 0.72, "given_back_as_sides_relax_J_per_m2": {"film": 0.03, "ceramic": 0.01}, "contact_angle_degrees": 134, "metal_surface_energy_J_per_m2": 1.44, "ceramic_surface_energy_mean_of_both_faces_J_per_m2": 0.54, "first_layer_above_highest_ceramic_atom_angstrom": 2.91, "first_layer_to_nearest_ceramic_atom": {"Ce–F": {"least_angstrom": 2.84, "mean_angstrom": 3.03, "film_atoms": 7, "film_atoms_near_the_least": 5, "near_means_within_angstrom": 0.35}, "Ce–Li": {"least_angstrom": 3.37, "mean_angstrom": 3.43, "film_atoms": 7, "film_atoms_near_the_least": 7, "near_means_within_angstrom": 0.35}}, "in_the_top_angstrom_of_a_cell_of_the_bare_face": "1 F and 1 Li", "area_angstrom2": 63.1, "film_principal_strains": [-0.0071, -0.0173], "angle_as_laid_between_film_shortest_in_plane_bond_and_face_shortest_repeat_degrees": 0.0, "k_mesh": [5, 2, 1], "electron_barrier_with_HSE06_edges_eV": 4.14, "ceramic_HSE06_gap_on_its_mesh_eV": 11.8, "barrier_range_over_the_middle_atoms_eV": 0.02, "barrier_definition": "The bulk's HSE06 conduction edge, lined up on the electrostatic potential at the slab's middle atoms, less the slab's r²SCAN+rVV10 Fermi level. The range is the span of those atoms' line-ups. That span is between single sites of a thin, relaxed slab, and isn't the mean's error. In 173 test designs the innermost atoms alone moved the mean by at most about 0.25 eV.", "bulk_HSE06_and_r2SCAN_edges_seconds_on_16_CPUs": 9, "structure_relaxed_by_PET_MAD": {"cell_angstrom": [[-5.619, 0.0, 0.0], [-2.81, -11.238, 0.0], [0.0, 0.0, 29.987]], "elements": ["F", "F", "F", "F", "F", "F", "F", "F", "Li", "Li", "Li", "Li", "Li", "Li", "Li", "Li", "F", "F", "F", "F", "F", "F", "F", "F", "Li", "Li", "Li", "Li", "Li", "Li", "Li", "Li", "F", "F", "F", "F", "F", "F", "F", "F", "Li", "Li", "Li", "Li", "Li", "Li", "Li", "Li", "F", "F", "F", "F", "F", "F", "F", "F", "Li", "Li", "Li", "Li", "Li", "Li", "Li", "Li", "F", "F", "F", "F", "F", "F", "F", "F", "Li", "Li", "Li", "Li", "Li", "Li", "Li", "Li", "Ce", "Ce", "Ce", "Ce", "Ce", "Ce", "Ce", "Ce", "Ce", "Ce", "Ce", "Ce", "Ce", "Ce", "Ce", "Ce", "Ce", "Ce", "Ce", "Ce", "Ce", "Ce", "Ce", "Ce", "Ce", "Ce", "Ce", "Ce"], "positions_angstrom": [[-4.215, -7.022, 5.5], [-4.215, -4.212, 5.5], [-4.215, -1.403, 5.5], [-7.024, -7.022, 5.5], [-1.405, -4.212, 5.5], [-1.405, -1.403, 5.5], [-4.215, -9.831, 5.5], [-7.024, -9.831, 5.5], [-5.619, -8.426, 5.559], [-5.619, -5.616, 5.559], [-5.619, -2.807, 5.559], [-2.809, -8.426, 5.559], [-2.809, -5.616, 5.559], [-2.809, -2.807, 5.559], [-5.619, -11.235, 5.559], [-2.809, -11.235, 5.559], [-5.619, -8.426, 7.512], [-5.619, -5.617, 7.512], [-5.619, -2.808, 7.512], [-2.809, -8.426, 7.512], [-2.809, -5.617, 7.512], [-2.809, -2.808, 7.512], [-5.619, -11.236, 7.512], [-2.809, -11.236, 7.512], [-4.214, -7.022, 7.5], [-4.214, -4.212, 7.5], [-4.214, -1.403, 7.5], [-7.023, -7.022, 7.5], [-1.404, -4.212, 7.5], [-1.404, -1.403, 7.5], [-4.214, -9.831, 7.5], [-7.023, -9.831, 7.5], [-4.214, -7.024, 9.497], [-4.214, -4.214, 9.497], [-4.214, -1.405, 9.497], [-7.024, -7.024, 9.497], [-1.405, -4.214, 9.497], [-1.405, -1.405, 9.497], [-4.214, -9.833, 9.497], [-7.024, -9.833, 9.497], [-5.619, -8.428, 9.497], [-5.619, -5.619, 9.497], [-5.619, -2.81, 9.497], [-2.81, -8.428, 9.497], [-2.81, -5.619, 9.497], [-2.81, -2.81, 9.497], [-2.81, 0.0, 9.497], [0.0, 0.0, 9.497], [-5.632, -8.427, 11.546], [-5.621, -5.619, 11.55], [-5.62, -2.809, 11.583], [-2.794, -8.427, 11.546], [-2.809, -5.619, 11.553], [-2.814, -2.808, 11.584], [-2.814, 0.002, 11.545], [0.003, 0.002, 11.546], [-4.214, -7.024, 11.438], [-4.217, -4.211, 11.434], [-4.218, -1.421, 11.443], [-7.024, -7.011, 11.41], [-1.408, -4.192, 11.452], [-1.408, -1.402, 11.441], [-4.214, -9.83, 11.44], [-7.024, -9.838, 11.403], [-4.206, -7.067, 13.577], [-4.216, -4.311, 13.661], [-4.218, -1.441, 13.588], [-7.016, -6.979, 13.625], [-1.408, -4.164, 13.587], [-1.405, -1.306, 13.638], [-4.207, -9.8, 13.567], [-7.018, -9.86, 13.62], [-5.628, -8.428, 13.418], [-5.632, -5.619, 13.423], [-5.632, -2.794, 13.519], [-2.798, -8.428, 13.422], [-2.792, -5.621, 13.433], [-2.817, -2.803, 13.522], [-2.829, 0.006, 13.418], [0.022, 0.01, 13.422], [-7.031, -3.604, 16.575], [-9.844, -1.97, 16.576], [-7.063, -0.812, 16.397], [-7.026, -7.068, 16.382], [-9.883, -4.752, 16.39], [-12.652, -9.751, 16.398], [-9.897, -8.388, 16.389], [-8.274, -3.425, 19.284], [-5.455, -2.041, 19.21], [-8.28, -0.14, 18.827], [-8.313, -6.695, 18.807], [-11.087, -5.388, 18.831], [-8.307, -10.053, 18.828], [-11.103, -8.36, 19.442], [-10.242, -3.548, 21.819], [-7.432, -1.943, 21.819], [-4.623, -0.338, 21.819], [-10.242, -6.759, 21.819], [-7.432, -5.154, 21.819], [-10.242, -9.97, 21.819], [-7.432, -8.365, 21.819], [-6.496, -3.548, 24.487], [-9.305, -1.943, 24.487], [-6.496, -0.338, 24.487], [-6.496, -6.759, 24.487], [-9.305, -5.154, 24.487], [-12.115, -9.97, 24.487], [-9.305, -8.365, 24.487]]}, "structure_relaxed_by_DFT": {"cell_angstrom": [[-5.619, 0.0, 0.0], [-2.81, -11.238, 0.0], [0.0, 0.0, 29.987]], "elements": ["F", "F", "F", "F", "F", "F", "F", "F", "Li", "Li", "Li", "Li", "Li", "Li", "Li", "Li", "F", "F", "F", "F", "F", "F", "F", "F", "Li", "Li", "Li", "Li", "Li", "Li", "Li", "Li", "F", "F", "F", "F", "F", "F", "F", "F", "Li", "Li", "Li", "Li", "Li", "Li", "Li", "Li", "F", "F", "F", "F", "F", "F", "F", "F", "Li", "Li", "Li", "Li", "Li", "Li", "Li", "Li", "F", "F", "F", "F", "F", "F", "F", "F", "Li", "Li", "Li", "Li", "Li", "Li", "Li", "Li", "Ce", "Ce", "Ce", "Ce", "Ce", "Ce", "Ce", "Ce", "Ce", "Ce", "Ce", "Ce", "Ce", "Ce", "Ce", "Ce", "Ce", "Ce", "Ce", "Ce", "Ce", "Ce", "Ce", "Ce", "Ce", "Ce", "Ce", "Ce"], "positions_angstrom": [[-4.215, -7.022, 5.5], [-4.215, -4.212, 5.5], [-4.215, -1.403, 5.5], [-7.024, -7.022, 5.5], [-1.405, -4.212, 5.5], [-1.405, -1.403, 5.5], [-4.215, -9.831, 5.5], [-7.024, -9.831, 5.5], [-5.619, -8.426, 5.559], [-5.619, -5.616, 5.559], [-5.619, -2.807, 5.559], [-2.809, -8.426, 5.559], [-2.809, -5.616, 5.559], [-2.809, -2.807, 5.559], [-5.619, -11.235, 5.559], [-2.809, -11.235, 5.559], [-5.619, -8.426, 7.512], [-5.619, -5.617, 7.512], [-5.619, -2.808, 7.512], [-2.809, -8.426, 7.512], [-2.809, -5.617, 7.512], [-2.809, -2.808, 7.512], [-5.619, -11.236, 7.512], [-2.809, -11.236, 7.512], [-4.214, -7.022, 7.5], [-4.214, -4.212, 7.5], [-4.214, -1.403, 7.5], [-7.023, -7.022, 7.5], [-1.404, -4.212, 7.5], [-1.404, -1.403, 7.5], [-4.214, -9.831, 7.5], [-7.023, -9.831, 7.5], [-4.214, -7.024, 9.497], [-4.214, -4.214, 9.497], [-4.214, -1.405, 9.497], [-7.024, -7.024, 9.497], [-1.405, -4.214, 9.497], [-1.405, -1.405, 9.497], [-4.214, -9.833, 9.497], [-7.024, -9.833, 9.497], [-5.619, -8.428, 9.497], [-5.619, -5.619, 9.497], [-5.619, -2.81, 9.497], [-2.81, -8.428, 9.497], [-2.81, -5.619, 9.497], [-2.81, -2.81, 9.497], [-2.81, 0.0, 9.497], [0.0, 0.0, 9.497], [-5.635, -8.428, 11.485], [-5.629, -5.619, 11.49], [-5.615, -2.809, 11.491], [-2.793, -8.428, 11.485], [-2.8, -5.619, 11.49], [-2.813, -2.81, 11.491], [-2.824, -0.0, 11.487], [0.015, -0.001, 11.487], [-4.215, -7.028, 11.484], [-4.215, -4.223, 11.485], [-4.214, -1.412, 11.476], [-7.023, -7.019, 11.471], [-1.404, -4.206, 11.482], [-1.405, -1.398, 11.485], [-4.214, -9.832, 11.481], [-7.023, -9.835, 11.468], [-4.214, -7.054, 13.446], [-4.215, -4.266, 13.487], [-4.213, -1.446, 13.536], [-7.023, -6.997, 13.548], [-1.405, -4.165, 13.513], [-1.405, -1.361, 13.462], [-4.213, -9.825, 13.434], [-7.022, -9.842, 13.549], [-5.616, -8.43, 13.44], [-5.617, -5.621, 13.447], [-5.62, -2.807, 13.447], [-2.815, -8.431, 13.437], [-2.812, -5.623, 13.443], [-2.807, -2.811, 13.448], [-2.806, 0.002, 13.442], [-0.004, 0.003, 13.438], [-7.049, -3.67, 16.451], [-9.844, -1.772, 16.411], [-7.088, -0.388, 16.517], [-7.03, -6.818, 16.398], [-9.882, -4.987, 16.489], [-12.634, -9.907, 16.385], [-9.909, -8.298, 16.539], [-8.321, -3.548, 18.994], [-5.509, -1.914, 18.974], [-8.32, -0.329, 19.015], [-8.323, -6.753, 18.984], [-11.127, -5.134, 19.004], [-8.319, -9.958, 18.984], [-11.133, -8.359, 19.023], [-10.304, -3.536, 21.651], [-7.494, -1.93, 21.651], [-4.685, -0.325, 21.651], [-10.304, -6.747, 21.651], [-7.494, -5.141, 21.651], [-10.304, -9.957, 21.651], [-7.494, -8.352, 21.651], [-6.558, -3.536, 24.318], [-9.367, -1.93, 24.318], [-6.558, -0.325, 24.318], [-6.558, -6.747, 24.318], [-9.367, -5.141, 24.318], [-12.177, -9.957, 24.318], [-9.367, -8.352, 24.318]]}, "run_times": ["search of a film's placings with PET-MAD (108 atoms): 98 s on 16 vCPUs (AMD EPYC).", "r²SCAN+rVV10 relaxation of a slab, 6 runs (28 to 108 atoms): 802 to 5,140 s each on 16 vCPUs (AMD EPYC).", "r²SCAN+rVV10 relaxation of a slab, 2 runs (80 atoms): 28 to 50 s each on 16 vCPUs (AMD EPYC).", "r²SCAN+rVV10 levels of a slab (108 atoms): 360 s on 16 vCPUs (AMD EPYC)."]}